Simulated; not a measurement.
{"formula": "Hf2Co3Ru", "space_group": "R-3m", "property": "magnetic moments under pressure", "method": {"name": "r²SCAN, from cells of slightly less and more volume with the shape and atoms relaxed, at 0 K", "program": "dft", "known_error": "In our tests of r²SCAN on three strongly magnetic metals, the net moment's fall with pressure was within 12% of the measured one in two of them, but three times too small in YFe₂, and in 29 crystals whose d ln m/d ln V was 1 or more, another meta-GGA found no magnetic order in half, and typically differed by a factor of two in the rest."}, "notes": ["The values leave out spin–orbit coupling.", "The remaining notes are on the crystal's structure and ground state.", "r²SCAN puts the magnetic metals Cr, Fe and Co too low in energy beside many of their compounds, so one that has been made can seem unstable, most of all where that element is among its competing phases.", "r²SCAN can give a metal moments that are too large, or that the real one lacks, and can choose the wrong order."], "values": {"log_moment_slope_with_log_volume": 1.72, "hydrostatic_bulk_modulus_GPa": 187}, "structure": {"cell": {"a": 4.888, "c": 12.524}, "sites": [["Hf", "6c", 0, 0, 0.3773], ["Ru", "3a", 0, 0, 0], ["Co", "9d", 0.5, 0, 0.5]], "relaxed_in": "r²SCAN", "starting_structure": "a guess, made by putting other elements into a known structure and scaling its cell"}, "ground_state": {"method": "r²SCAN", "program": "dft", "energy_above_hull_meV_per_atom": 123, "magnetic_order": "ferromagnetic"}, "notes_on_the_results": {"notes": ["With 2% less and more volume (steps of 0.02 in ln V), and the shape and atoms relaxed, in the same magnetic order, the pressure changes by +3.88 and −3.59 GPa, which is a bulk modulus of 187 GPa. Each 1% of volume changes a by 0.33% and c by 0.35%.", "The integral of the spin density's size, which is 1.06 μB per atom, changes by −3.52% when squeezed and by +3.36% when stretched, so d ln m/d ln V is 1.72. The net moment changes by −0.116 and +0.100 μB per formula unit."]}, "run_times": {"this_property": ["r²SCAN relaxation in a fixed cell, 7 runs (6 atoms, 1,024 k-points, spin-polarised, 3 steps): 14 to 35 s each on 16 vCPUs (Intel Xeon), summing to 3.0 min."]}}